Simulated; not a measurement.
{"formula": "AcRh2O6", "space_group": "P-31m", "property": "effective masses", "method": {"name": "r²SCAN without spin–orbit coupling or phonons, as the bare bands' conductivity masses, averaged over each edge's carriers at 300 K", "program": "The DFT code and BoltzTraP2 26.3.1", "known_error": "We have no test on magnets or on bands as narrow as its electrons', whose masses depend strongly on the functional, and whose real carriers often hop as small polarons."}, "notes": ["A carrier's mass is the harmonic mean over directions.", "The distance to the next band is the least at one k-point, among the states within 0.1 eV of the edge.", "Spin–orbit coupling on its heavy atoms can change the masses markedly.", "The moments are held in their order, which a real crystal may have lost at 300 K. Another order, even of nearly the same energy, can halve or double a heavy mass.", "Values are capped at 50 mₑ. A heavier mass is only rough, and the interpolation's noise can make it far too light.", "The remaining notes are on the crystal's structure and ground state.", "The magnetic orders were compared without spin–orbit coupling, which is strong on Rh, and can change which is lowest.", "r²SCAN can choose the wrong magnetic order, or give one to a crystal that really has none."], "caution": "Some of these results are doubtful; see the notes after them.", "structure": {"cell": {"a": 5.217, "c": 5.321}, "sites": [["Rh", "2c", "1/3", "2/3", 0], ["Ac", "1b", 0, 0, 0.5], ["O", "6k", 0.3736, 0, 0.2023]], "relaxed_in": "r²SCAN", "starting_structure": "a calculated one from the Alexandria database"}, "values": {"electron_mass_mₑ": 13, "electron_masses_by_direction_mₑ": {"in the ab plane": 9.2, "along c": "over 50"}, "electron_density_of_states_mass_mₑ": 10, "effective_density_of_conduction_states_at_300_K_per_cm3": 8e+20, "distance_to_the_next_conduction_band_of_its_spin_eV": 0.15, "hole_mass_mₑ": 1.7, "hole_masses_by_direction_mₑ": {"in the ab plane": 1.2, "along c": 22}, "hole_density_of_states_mass_mₑ": 5.8, "effective_density_of_valence_states_at_300_K_per_cm3": 3.5e+20, "distance_to_the_next_valence_band_of_its_spin_eV": 0.03}, "ground_state": {"method": "r²SCAN", "program": "dft", "energy_above_hull_meV_per_atom": 65, "magnetic_order": "antiferromagnetic"}, "notes_on_the_results": {"notes": ["Electrons: 9.15 mₑ in the ab plane and 85 along c, with a harmonic mean of 13.0. Their density-of-states mass, with all bands and valleys, is 10.1 mₑ. At the edge's own wavevector, the next band of its spin lies 0.18 eV higher. Among the states within 0.1 eV of the edge, that vertical distance falls to about 0.15 eV.", "The gap of these bands, 0.13 eV, is well under HSE06's, 0.47, but HSE06 can overstate the gaps of such compounds, so either may be the nearer.", "The real crystal may be a metal, without these band edges.", "The magnetic cell is twice as large as the crystal's primitive cell. That folds the bands, so the next band can be the same one, brought from another wavevector.", "A check of the slopes at some points suggests that the interpolation makes the holes about 12% too heavy.", "The remaining notes are on the crystal's structure and ground state.", "Without a U, the gap in r²SCAN of a compound with moments on an open d shell can be several times too narrow."]}, "run_times": {"this_property": ["r²SCAN single point with band energies, 6 runs (18 atoms, 500 k-points, spin-polarised): from 28 s (bands at 1 k-point) to 1.8 min (bands at 320 k-points) on 16 vCPUs, summing to 6.2 min.", "BoltzTraP2, band interpolation and Boltzmann transport (18 atoms, 14 bands, 389 irreducible k-points): 8 s on 4 vCPUs (AMD EPYC).", "Together these used 1.7 vCPU-hours."]}}